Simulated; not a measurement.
{"formula": "SrWO4", "space_group": "I4_1/a", "property": "the gap in a hybrid whose exact exchange follows the crystal's screening at every distance", "method": {"name": "a range-separated dielectric-dependent hybrid, starting from the crystal as relaxed in r²SCAN", "program": "dft", "run_in": "DD-RSH-CAM with spin–orbit coupling", "in_general": "DD-RSH-CAM (Chen et al., 2018, Phys. Rev. Materials 2, 073803) has full exact exchange at short range, and at long range a share 1/ε∞, by r²SCAN. Elements beyond Ni bring spin–orbit coupling, except beside some lanthanides. Zero-point motion is omitted. On 37 semiconductors without O or Cu, at measured cells, its mean error was 0.16 eV, and plain HSE06's 0.22. Many oxides' gaps are 0.5 to 1 eV too wide. The DFT code gives the permittivity, the screening and the levels. Our own scripts fit the range, and find the band edges, taking levels between the k-mesh's points from a like hybrid of shorter range.", "caveats": ["Where a band edge is made of d levels whose shell isn't full, DD-RSH-CAM's gap can be far too wide: by 1 to 3 eV in the monoxides from MnO to NiO (Liu et al., 2020, J. Phys.: Condens. Matter 32, 015502). In our tests it is 0.7 eV too wide in TiO₂, whose shell is empty, and in LiCoO₂, whose cobalt has no moment, it is 6.5 eV where HSE06 gives 4.2."]}, "notes": ["The DFT code calculated the crystal as relaxed in r²SCAN, with no atom moved, and made its orbitals self-consistent in the dielectric-dependent hybrid DD-RSH-CAM. Here its share of exact exchange falls from 100% at short range to 29.9% at long range, and the rest is PBE's. The share is half way down when two electrons are 0.34 Å apart.", "Where a band edge is made of d levels whose shell isn't full, DD-RSH-CAM's gap can be far too wide: by 1 to 3 eV in the monoxides from MnO to NiO (Liu et al., 2020, J. Phys.: Condens. Matter 32, 015502). In our tests it is 0.7 eV too wide in TiO₂, whose shell is empty, and in LiCoO₂, whose cobalt has no moment, it is 6.5 eV where HSE06 gives 4.2."], "values": {"band_gap_by_DD-RSH-CAM_in_eV": 7.89, "excess_of_the_least_direct_gap_over_the_band_gap_by_DD-RSH-CAM_in_eV": 0, "electronic_permittivity_by_r²SCAN": 3.34, "inverse_range_of_the_screening_in_Å⁻¹": 1.4}, "structure": {"origin_choice": 2, "cell": {"a": 5.431, "c": 11.93}, "sites": [["Sr", "4a", 0, 0.25, 0.125], ["W", "4b", 0, 0.25, 0.625], ["O", "16f", 0.1411, 0.015, 0.7076]], "relaxed_in": "r²SCAN", "starting_structure": "a calculated one from the Materials Project"}, "notes_on_the_results": {"notes": ["The share at long range is the inverse of the electronic permittivity, which by perturbation theory in r²SCAN is 3.34, the mean of the principal values 3.33, 3.33 and 3.37.", "The inverse range, μ = 1.40 Å⁻¹, is fitted to the screening, as calculated at 734 wavevectors in the random-phase approximation on r²SCAN's bands.", "Band gap in DD-RSH-CAM, with spin–orbit coupling: 7.89 eV, direct, at Γ. Without the coupling the band gap is 7.92 eV."]}, "run_times": {"this_calculation": ["r²SCAN DFPT permittivity and Born charges with their ground state (12 atoms, 75 k-points, 75-point k-mesh for the density and further k-points of its own for the field's response): 22 s on 16 vCPUs (Intel Xeon).", "RPA@r²SCAN dielectric matrix at one q-point with its ground state (12 atoms, 4 k-points, 734 empty bands, 150 eV screening cutoff): 11 s on 16 vCPUs (AMD EPYC).", "DD-RSH-CAM single point (12 atoms, 32 k-points): 30 s on 16 vCPUs (Intel Xeon).", "DD-RSH-CAM's screened stand-in single point with band energies (12 atoms, 32 k-points, bands at 3 k-points): 33 s on 16 vCPUs (Intel Xeon).", "r²SCAN+SOC single point with band energies (12 atoms, 32 k-points, with a search for the band edges over many further k-points): 12 s on 16 vCPUs (AMD EPYC).", "DD-RSH-CAM+SOC single point (12 atoms, 32 k-points): 72 s on 16 vCPUs (AMD EPYC).", "Together these used 48 vCPU-minutes."]}}